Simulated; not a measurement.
{"formula": "K2TlUBr6", "space_group": "C2/m", "property": "band gap", "method": {"name": "HSE06, without phonons or spin–orbit coupling", "program": "dft", "known_error": "We have no test on such magnets, and in our tests on four magnetic dioxides of actinides HSE06 missed the measured gap by 0.3 eV on average."}, "notes": ["Spin–orbit coupling, which is left out, may narrow this gap.", "In our tests on 202 insulators with thallium, it took 0.15 eV off the gap in the median, and up to 1.0.", "Coordinates of k are in the reciprocal axes of the conventional cell.", "The remaining notes are on the crystal's structure and ground state.", "The ground state's moments on uranium are the spins alone, without the orbital moments that spin–orbit coupling brings. The real moments on uranium, and their order, may be quite different, or they may vanish.", "r²SCAN+U can choose the wrong magnetic order, or give one to a crystal that really has none."], "caution": "The crystal's structure or ground state is in some doubt; see the notes after the results.", "values": {"band_gap_eV": 2.89, "gap_type": "direct", "valence_top_at": "zone-boundary point k = (0, 0, 0.5)", "conduction_bottom_at": "zone-boundary point k = (0, 0, 0.5)", "least_direct_gap_eV": 2.89, "band_gap_with_spin_orbit_eV": null, "sizes_of_the_largest_moments_within_atomic_spheres_μB": {"U": 2.78}}, "structure": {"cell": {"a": 14.029, "b": 8.33, "c": 8.294, "beta": 124.01}, "sites": [["K", "4i", 0.2486, 0, 0.7117], ["Tl", "2a", 0, 0, 0], ["U", "2d", 0, 0.5, 0.5], ["Br", "4i", 0.2733, 0, 0.1311], ["Br", "8j", 0.0794, 0.2567, 0.3475]], "relaxed_in": "r²SCAN+U (U = 1 eV on uranium)", "starting_structure": "a calculated one from the Alexandria database"}, "ground_state": {"method": "r²SCAN+U", "program": "dft", "energy_above_hull_meV_per_atom": 56, "band_gap_eV": 2.27, "band_gap_with_spin_orbit_eV": 1.74, "magnetic_order": "ferromagnetic", "kind_of_order_is_decided_in_this_method": false}, "notes_on_the_results": {"notes": ["Both edges belong to the majority spin.", "The valence bands are as high at the zone-boundary point k = (0.5, 0.5, 0), to within 0.01 eV.", "HSE06 with spin–orbit coupling isn't set up here for magnets. The change that the coupling makes in r²SCAN+U would leave a gap of 2.37 eV, but what it does to this partly filled shell there needn't hold in HSE06.", "The remaining notes are on the crystal's structure and ground state.", "The magnetic order is undecided, since the lowest states are too close to rank with confidence. The spins lie 8.2 Å or more apart and hardly couple, so they would be paramagnetic at all but the lowest temperatures.", "The gap depends on the order: in r²SCAN+U and on the same k-points, another state, with opposed spins and no net moment, has a gap that is 0.06 eV wider."]}, "run_times": {"this_property": ["HSE06 single point with band energies, 2 runs (10 atoms, 3×3×3 k-mesh, bands at 7 k-points, spin-polarised): 2.9 to 8.3 min each on 16 vCPUs.", "PBEsol+U single point, 2 runs (10 atoms, 6 k-points, spin-polarised): 10 to 27 s each on 4 vCPUs (Intel Xeon).", "PBEsol+U search for the lowest filling of the orbitals (10 atoms, 6 k-points, spin-polarised, light settings): 91 s on 4 vCPUs (Intel Xeon).", "Together these used 3.1 vCPU-hours."]}}